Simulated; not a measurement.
{"material": "A free film of polar orthorhombic (Pca2₁) HfO2 with (001) faces, 6 layers of cations thick, at its crystal's own lattice, with 1 × (NH2⁻ added on the polarisation's positive face and H⁺ added on its negative one) in the cell", "series": ["A free film of polar orthorhombic (Pca2₁) HfO2 with (001) faces, 6 layers of cations thick, at its crystal's own lattice. What changes is what cancels the polarisation's bound charge.", "A free film of a compound in the phase polar orthorhombic (Pca2₁) with (001) faces, 6 layers of cations thick, at its crystal's own lattice, with 1 × (NH2⁻ added on the polarisation's positive face and H⁺ added on its negative one) in the cell. What changes is the compound."], "method": "Plane-wave PAW DFT in VASP 6.6.1, with static nuclei and a 600 eV cutoff, on a neutral periodic film of Hf12O24H3N with 14 Å of vacuum and a dipole correction. It was cut from the crystal's r²SCAN+rVV10 structure (indexed on a cell of 5.225, 5.015 and 5.038 Å at 90.0°, 90.0° and 90.0°), with a face of 5.015 × 5.225 Å at 90.0°. Energies are on a 2×2 k-mesh that is shifted off Γ. Levels are on a 2×2 one with Γ, which can miss a band's edge, and so are HSE06's energies, as differences from r²SCAN+rVV10's. One-shot HSE06 is HSE06's energy and levels on r²SCAN+rVV10's orbitals, without self-consistency. There is no vibrational energy, substrate or electrode. The learned potential PET-MAD, with an electrostatic term of ours, relaxed 822 arrangements of a face on 1 cut of the crystal, with the inside held, and then 26 whole films. It also relaxed 1 start made from the forms that like films take at another thickness or strain, in a smaller cell or in a like compound. With steps from PET-MAD, r²SCAN+rVV10 relaxed 2 structures, and this is the lowest that keeps the phase. The others ended +0.01 eV from it. No larger cell was searched, and no other phase unless this film or a like one fell into it. Every atom was free, with no symmetry. The other functionals' values are single points on that structure and on its crystal's. By our own marks, a film keeps its phase if at most a twentieth of its middle layers' bonds break, as few are new, and as vectors they lie within 0.35 Å of the crystal's on average. A bond that moves by over 1.2 Å counts as broken.", "known_errors": ["We have no measured energy for this sort of ending.", "The crystals' ionisation energies in HSE06, one-shot or self-consistent, against 9 from photoemission on oxides and GaN: 7% off on average (our mark is 10%), and 3 are too large in size; the changes between them are 71% off (mark 50%), and 24 of 27 go the right way. This missed our marks.", "A search with twice the effort, from another seed, found a lower form, by over 0.02 J/m², in 3 of 34 films with an ending or moved ions that keep their phase. The largest gain was 0.09 J/m², or 8% of their mean surface energy.", "The records give the forms so found, but a film with no such start may have missed as much.", "With hydrogen on the faces, the levels depend on which of several nearly tied arrangements is lowest. In 33 of our first 94 watered films with several forms, those within 0.1 eV of each other differed by over 0.5 eV in the vacuum's step, and by up to 1.9 eV, or 30% of an ionisation energy.", "In PBEsol, Quantum ESPRESSO's energies for each area differ from VASP's by 1.1% on average, in 82 of our bare films.", "On average over the 348 of our bare HfO2 films that had both, one-shot HSE06 differs from self-consistent HSE06 by 0.3% in the energy for each area, +0.05 eV (+0.6%) in the ionisation energy and +0.13 eV (+2.5%) in the gap.", "Another code, our DFT code, with its own PAW files, puts the polar, antipolar and tetragonal crystals' r²SCAN+rVV10 energies over the monoclinic's within 2.1 meV per cation of VASP's, and within 3.5%."], "doubts": ["Some of these results are doubtful; see the notes after them."], "thickness_at_the_crystal's_density_nm": 1.51, "r²SCAN+rVV10_phase": "Of the 42 bonds that its middle has as cut, it has broken 0, and it has made 0 new. As vectors they lie 0.06 Å from the crystal's. The coordination there is 6.8. So it keeps its phase.", "energies": {"about": "The film's energy over that of its crystal and the gases, for the area of its two faces, so it's their mean. The cell takes up 1 NH3, as free molecules at 0 K.", "surface_energy_J_per_m2": {"r²SCAN+rVV10": 1.718, "r²SCAN": 1.528, "PBEsol": 1.419, "LDA": 1.523, "one-shot HSE06": 1.427, "HSE06": 1.422, "spread_as_percent_of_the_main_value": 17}, "the_compound's_usual_phase": "monoclinic (P2₁/c)", "the_film's_energy_over_that_phase's_crystal_and_the_gases_meV_per_cation": {"r²SCAN+rVV10": 513.1, "r²SCAN": 478.2, "PBEsol": 446.6, "LDA": 463.6, "one-shot HSE06": 460.8, "HSE06": 460.0}, "its_own_crystal's_part_of_that_meV_per_cation": {"r²SCAN+rVV10": 44.8, "r²SCAN": 61.7, "PBEsol": 60.0, "LDA": 48.6, "one-shot HSE06": 71.9, "HSE06": 72.4}, "energy_of_the_change_from_the_bare_film_eV": {"for": "each pair of charges", "r²SCAN+rVV10": -0.564, "r²SCAN": -0.136, "PBEsol": -0.259, "LDA": -0.943, "one-shot HSE06": 0.145, "HSE06": 0.15, "methods_agree_on_the_sign": "no"}}, "r²SCAN+rVV10_stress": {"about": "The film's stress beyond its crystal's, as the mean of its two faces. It's positive where a face would shrink, and x is along the cell's first axis.", "surface_stress_N_per_m": {"xx": 1.68, "yy": -0.92, "xy": 2.54}}, "r²SCAN+rVV10_polarisation": {"the_crystal's_bound_charge_by_formal_charges": "0.91 e on each face of the cell (56 μC/cm²), positive on the bottom", "opposite_charge_of_the_moved_ions_e": 1, "cations'_mean_shift_against_the_anions_along_x_y_and_the_normal_A": {"in_the_crystal": [0.0, 0.0, -0.287], "in_the_film's_middle": [0.001, -0.001, -0.319]}, "about_that_shift": "The film's is the crystal's, plus the mean change in each middle cation's offset from the centre of the 8 anions that are its nearest in the unstrained crystal.", "that_shift_in_the_middle_along_the_crystal's_as_percent_of_it": 111}, "levels_eV": {"the_top's_vacuum_over_the_bottom's": {"r²SCAN+rVV10": 1.31, "r²SCAN": 1.3, "PBEsol": 1.27, "LDA": 1.31, "HSE06": 1.27}, "about_the_edges": "Against the vacuum beside each face. The film's own edges are its last filled and first empty levels, wherever in the film they lie. The crystal's edges are those of the bulk, placed by the mean potential at the middle layers' cations, so they leave out surface states and confinement.", "the_film's_own_edges": {"r²SCAN+rVV10": {"top": {"ionisation_energy": 6.4, "electron_affinity": 2.75}, "bottom": {"ionisation_energy": 5.11, "electron_affinity": 1.46}, "gap": 3.65}, "one-shot HSE06": {"top": {"ionisation_energy": 7.2, "electron_affinity": 2.42}, "bottom": {"ionisation_energy": 5.91, "electron_affinity": 1.13}, "gap": 4.78}, "HSE06": {"top": {"ionisation_energy": 7.15, "electron_affinity": 2.44}, "bottom": {"ionisation_energy": 5.88, "electron_affinity": 1.17}, "gap": 4.7}}, "the_crystal's_edges": {"r²SCAN+rVV10": {"top": {"ionisation_energy": 6.87, "electron_affinity": 1.86}, "bottom": {"ionisation_energy": 5.58, "electron_affinity": 0.57}, "gap": 5.01}, "one-shot HSE06": {"top": {"ionisation_energy": 7.62, "electron_affinity": 1.35}, "bottom": {"ionisation_energy": 6.33, "electron_affinity": 0.06}, "gap": 6.27}, "HSE06": {"top": {"ionisation_energy": 7.55, "electron_affinity": 1.38}, "bottom": {"ionisation_energy": 6.28, "electron_affinity": 0.1}, "gap": 6.18}}}, "r²SCAN+rVV10_structure": {"about": "Coordinations are Hoppe's effective ones, with their weighted bond lengths. An anion's charge is Bader's, with its hydrogens'. A face's anions are those down to 1.2 Å under its outer layer of cations.", "space_group_within_0.05_A": "P1", "its_cut_leaves_two_like_faces": false, "the_crystal": {"coordination": 6.8, "bond_A": 2.131, "bader_charge_e": 2.66, "anions": ["4 O on 3 cations at 2.10 Å, -1.32 e", "4 O on 4 cations at 2.17 Å, -1.34 e"]}, "layers_of_cations_from_the_top": {"coordination": [5.8, 6.7, 6.8, 6.8, 6.8, 5.5], "bond_A": [2.095, 2.132, 2.132, 2.132, 2.135, 2.078], "bader_charge_e": [2.62, 2.66, 2.66, 2.66, 2.66, 2.6]}, "spacings_between_them_A": [2.486, 2.528, 2.502, 2.499, 2.401], "their_changes_from_the_crystal's_percent": [-1.3, 0.3, -0.7, -0.8, -4.7], "each_face's_anions_and_any_foreign_ones_inside": {"top": ["1 O on 2 cations at 2.00 Å, -1.25 e", "2 O on 3 cations at 2.16 Å, -1.35 e", "1 OH on 2 cations at 2.16 Å, -0.68 e"], "bottom": ["1 NH2 on 2 cations at 2.34 Å, -0.65 e", "2 O on 2 cations at 1.98 Å, -1.29 e", "2 O on 4 cations at 2.18 Å, -1.35 e"]}, "cell_A": [[5.015, 0.0, 0.0], [0.0, 5.225, 0.0], [0.0, 0.0, 30.6]], "fractional_positions": {"H": "0.5665 0.4017 0.7716; 0.2993 0.3751 0.2434; 0.5413 0.1810 0.2284", "O": "0.4826 0.2842 0.7515; 0.5154 0.7751 0.7469; 0.9289 0.3702 0.6907; 0.0621 0.8674 0.6891; 0.4540 0.2372 0.6684; 0.5388 0.7417 0.6653; 0.0787 0.6283 0.6058; 0.9224 0.1278 0.6057; 0.4590 0.2635 0.5865; 0.5436 0.7627 0.5853; 0.0811 0.8744 0.5245; 0.9248 0.3729 0.5241; 0.4589 0.2384 0.5040; 0.5466 0.7390 0.5029; 0.0886 0.6212 0.4446; 0.9196 0.1225 0.4426; 0.4572 0.2587 0.4223; 0.5483 0.7604 0.4198; 0.9002 0.3971 0.3662; 0.0873 0.8819 0.3662; 0.4332 0.2504 0.3411; 0.5326 0.7457 0.3343; 0.8775 0.1051 0.2972; 0.0674 0.6369 0.2808", "Hf": "0.7036 0.0201 0.7089; 0.2935 0.5437 0.7076; 0.7437 0.4627 0.6279; 0.2644 0.9684 0.6261; 0.7320 0.0327 0.5445; 0.2734 0.5339 0.5444; 0.7365 0.4640 0.4627; 0.2687 0.9670 0.4626; 0.2685 0.5347 0.3825; 0.7262 0.0386 0.3795; 0.2348 0.9705 0.3026; 0.7437 0.4552 0.3024", "N": "0.4454 0.2564 0.2548"}}, "notes_on_the_results": {"doubts": ["The bare film leaves this phase, so the energy of the change from it includes that, and is only rough. "]}, "run_times": ["a crystal's r²SCAN+rVV10 relaxation in VASP, with steps from PET-MAD (12 atoms): 430 s on 8 vCPUs (AMD EPYC).", "a search of the faces with the learned potential PET-MAD, 5 runs (36 to 40 atoms): 232 to 597 s each on 16 vCPUs (AMD EPYC, Intel Xeon).", "a film's r²SCAN+rVV10 relaxation in VASP, with steps from PET-MAD, 12 runs (36 to 40 atoms): 447 to 2,202 s each on 16 vCPUs (AMD EPYC, Intel Xeon).", "relaxations with the learned potential PET-MAD, 3 runs (36 to 40 atoms): 25 to 85 s each on 8 vCPUs (AMD EPYC, Intel Xeon).", "a film's single points in VASP, in r²SCAN+rVV10, r²SCAN, PBEsol and the LDA, with Bader's charges by critic2, 2 runs (36 to 40 atoms): 477 to 592 s each on 16 vCPUs (AMD EPYC, Intel Xeon).", "a film's one-shot HSE06 single point in VASP, after one in r²SCAN+rVV10, 2 runs (36 to 40 atoms): 302 to 422 s each on 16 vCPUs (AMD EPYC).", "a film's HSE06 single point in VASP, after one in r²SCAN+rVV10, 2 runs (36 to 40 atoms): 1,267 to 1,811 s each on 32 vCPUs (AMD EPYC).", "a crystal's single points in VASP, in r²SCAN+rVV10, r²SCAN, PBEsol and the LDA, with Bader's charges by critic2, 2 runs (12 atoms): 144 to 257 s each on 8 vCPUs (AMD EPYC).", "a crystal's one-shot HSE06 single point in VASP, after one in r²SCAN+rVV10, 3 runs (12 atoms): 109 to 135 s each on 8 vCPUs (AMD EPYC).", "a crystal's HSE06 single point in VASP, after one in r²SCAN+rVV10 (12 atoms): 427 s on 16 vCPUs (AMD EPYC).", "a crystal's HSE06 single point in VASP, after one in r²SCAN+rVV10, 2 runs (12 atoms): 583 to 599 s each on 32 vCPUs (AMD EPYC).", "a crystal's r²SCAN+rVV10 relaxation in VASP, with steps from PET-MAD (12 atoms): 473 s on 16 vCPUs (AMD EPYC).", "a crystal's single points in VASP, in r²SCAN+rVV10, r²SCAN, PBEsol and the LDA, with Bader's charges by critic2 (12 atoms): 176 s on 16 vCPUs (AMD EPYC).", "a film's relaxation in VASP, with steps from PET-MAD, with no result: 3,354 s on 16 vCPUs (Intel Xeon).", "a molecule's r²SCAN+rVV10 relaxation in VASP, and its single points in the other functionals (4 atoms): 344 s on 16 vCPUs (Intel Xeon)."]}